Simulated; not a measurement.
{"title": "Os dissolved in TiB₂", "series": ["Guests in TiB₂, between the sites", "Guests in TiB₂, on the B site", "Guests in TiB₂, on the Ti site", "Os in conducting borides, oxides and phosphides, between the sites", "Os in conducting borides, oxides and phosphides, on a metal's site", "Os in conducting borides, oxides and phosphides, on a non-metal's site"], "method": "Plane-wave PAW DFT in our DFT code, in a neutral periodic cell of the ideal crystal, of fixed size, at 0 K, with no zero-point energy or spin–orbit coupling. The learned potential PET-OMat-S 1.0 proposed starting structures, and gives none of the values. r²SCAN relaxed them with quicker settings: a 2×2×2 k-mesh, a smearing of 0.2 eV, coarser grids, larger cores for a host's late metals, and plane waves that fade out around 390 eV. r²SCAN's energies are single points at those structures, on a 6×6×5 mesh (interpolated from a coarser one) with that cutoff at 570 eV and a search for lower electronic and magnetic states, and are extrapolated from a smearing of 0.1 eV to none. PBEsol, RPBE and optB86b-vdW gave single points on the coarse mesh, with spin only where r²SCAN has moments and with those structures stretched to each one's own lattice, and take r²SCAN's correction for the mesh.", "definitions": "A solution energy is that of putting one guest atom in the crystal, and is positive where that costs energy. The guest comes from hexagonal close-packed Os. A removed host atom goes to a reservoir at either of two limits. Each is where the host meets that pure element (hexagonal close-packed Ti; α-rhombohedral B) or, if that comes first, where the other element's vacancies cost nothing. Each method has its own limits, which are named as in r²SCAN. These are outer bounds, which ignore antisites, the host's other compounds and any that the guest would form. A relaxation volume is by how much the defect would swell the crystal at a fixed shape (which the bulk modulus also assumes), from the cell's pressure. The strain energy is roughly what that swelling would take off the solution energy, and hasn't been taken off. A route's highest saddle includes the making of any vacancy, and so is its activation energy in equilibrium, along its easiest direction. Routes and sites that aren't listed aren't compared, and may be lower.", "known_errors": "These solution energies haven't been checked against measurements. Interstitials' barriers in compounds haven't been checked against measurements. In compounds, activation energies were on average 51% off the measured ones, and 9 of 10 were too high. That misses our mark for the values. In tests, a final mesh 1.6 times as dense moved 9 solution energies by 0.03 eV on average (0.9% of their size, and 0.06 eV at most). Cells of twice the size moved 15 solution energies by 0.05 eV on average (1.4% of their size, and 0.19 eV at most). VASP in our DFT code's place moved 9 solution energies by 0.01 eV on average (0.3% of their size, and 0.03 eV at most).", "doubts": ["Some of these results are doubtful; see the notes after them."], "host": {"name": "TiB₂", "structure": "AlB₂ type", "space_group": "P6/mmm (191)", "r²SCAN lattice constants, Å": [3.025, 3.025, 3.222], "r²SCAN bulk modulus, GPa": 263, "supercell": "192 sites, at least 12.1 Å from their images", "formation energy, eV per atom": {"r²SCAN": -1.12, "PBEsol": -1.13, "RPBE": -1.04, "optB86b-vdW": -1.1}, "r²SCAN mean Bader charges, e": {"Ti": 1.54, "B": -0.77}, "r²SCAN chemical potentials, in eV from the pure elements'": {"Ti-rich": {"Ti": 0.0, "B": -1.68}, "B-rich": {"Ti": -3.36, "B": 0.0}}}, "sites": {"on the Ti site": {"solution energy, eV": {"against pure Ti": {"r²SCAN": 4.65, "PBEsol": 4.44, "RPBE": 4.3, "optB86b-vdW": 4.46}, "Ti-rich": {"r²SCAN": 4.65, "PBEsol": 4.44, "RPBE": 4.3, "optB86b-vdW": 4.46}, "B-rich": {"r²SCAN": 1.29, "PBEsol": 1.05, "RPBE": 1.19, "optB86b-vdW": 1.17}}, "agreement": "r²SCAN, PBEsol, RPBE and optB86b-vdW put its value against pure Ti from 4.30 to 4.65 eV, a spread of 8% of r²SCAN's value.", "in r²SCAN": {"guest's nearest atoms' distances, Å": {"B": [2.39, 2.39, 2.39, 2.39, 2.39, 2.39, 2.39, 2.39, 2.39, 2.39, 2.39, 2.39], "Ti": [3.03, 3.03, 3.03, 3.03, 3.03, 3.03]}, "guest's Bader charge, e": 0.17, "guest's Bader volume, Å³": 14.6, "guest's moment, μB": 0.0, "relaxation volume, Å³": -0.5, "those distances in the perfect crystal, Å": {"B": [2.38, 2.38, 2.38, 2.38, 2.38, 2.38, 2.38, 2.38, 2.38, 2.38, 2.38, 2.38], "Ti": [3.02, 3.02, 3.02, 3.02, 3.02, 3.02]}, "guest's distance from the site, Å": 0.0, "largest move of a host atom, Å": 0.02, "strain energy of the fixed cell, eV": 0.0, "atoms around the guest (x y z from it, Å)": "B -1.52 0.87 -1.63; B 1.51 0.87 -1.63; B 1.51 -0.87 -1.63; B 1.51 0.87 1.63; B 0.00 -1.75 -1.63; B 0.00 1.75 1.63; B 0.00 -1.75 1.63; B 1.52 -0.88 1.63; B -1.52 -0.87 -1.63; B -1.52 0.88 1.63; B 0.00 1.75 -1.63; B -1.52 -0.87 1.63; Ti 3.03 0.00 0.00; Ti 1.51 -2.62 0.00; Ti -1.51 -2.62 0.00; Ti -1.51 2.62 0.00; Ti -3.03 0.00 0.00; Ti 1.51 2.62 0.00; Ti 0.00 0.00 3.24; Ti 0.00 0.00 -3.24"}}, "on the B site": {"solution energy, eV": {"against pure B": {"r²SCAN": 8.2, "PBEsol": 8.46, "RPBE": 7.88, "optB86b-vdW": 8.17}, "Ti-rich": {"r²SCAN": 6.52, "PBEsol": 6.77, "RPBE": 6.33, "optB86b-vdW": 6.52}, "B-rich": {"r²SCAN": 8.2, "PBEsol": 8.46, "RPBE": 7.88, "optB86b-vdW": 8.17}}, "agreement": "r²SCAN, PBEsol, RPBE and optB86b-vdW put its value against pure B from 7.88 to 8.46 eV, a spread of 7% of r²SCAN's value.", "in r²SCAN": {"guest's nearest atoms' distances, Å": {"B": [1.97, 1.98, 1.98], "Ti": [2.47, 2.47, 2.48, 2.48, 2.49, 2.49]}, "guest's Bader charge, e": -1.47, "guest's Bader volume, Å³": 16.8, "guest's moment, μB": 0.0, "relaxation volume, Å³": 19.0, "those distances in the perfect crystal, Å": {"B": [1.75, 1.75, 1.75]}, "guest's distance from the site, Å": 0.01, "largest move of a host atom, Å": 0.24, "strain energy of the fixed cell, eV": 0.18, "atoms around the guest (x y z from it, Å)": "B -1.70 0.99 0.00; B 0.02 -1.98 0.00; B 1.72 0.98 0.00; Ti -1.57 -0.91 -1.68; Ti -1.57 -0.91 1.68; Ti 0.01 1.82 -1.68; Ti 0.01 1.82 1.68; Ti 1.60 -0.91 1.67; Ti 1.60 -0.91 -1.67; B -3.07 0.00 0.00; B -1.53 2.67 0.00; B -1.52 -2.68 0.00; B 1.56 2.67 0.00; B 1.56 -2.68 0.00; B 3.10 0.00 0.00; B 0.01 0.00 3.23; B 0.01 0.00 -3.23; B -3.02 -1.75 0.00"}}, "added, as an interstitial": {"solution energy, eV": {"r²SCAN": 11.69, "PBEsol": 11.77, "RPBE": 11.13, "optB86b-vdW": 11.52}, "agreement": "r²SCAN, PBEsol, RPBE and optB86b-vdW put it from 11.13 to 11.77 eV, a spread of 5% of r²SCAN's value.", "in r²SCAN": {"form": "The guest is on a site of B, 0.1 Å from its centre. Empty or shared site: B (1.6 Å from the guest). An atom of B (2.0 Å from the guest) lies off the sites, 1.62 Å from an atom of B. An atom of B (2.0 Å from the guest) lies off the sites, 1.62 Å from an atom of B.", "guest's nearest atoms' distances, Å": {"B": [1.96, 1.96, 1.98, 1.98], "Ti": [2.54, 2.54, 2.54, 2.54]}, "guest's Bader charge, e": -1.23, "guest's Bader volume, Å³": 16.0, "guest's moment, μB": 0.0, "relaxation volume, Å³": 26.8, "atoms around the guest (x y z from it, Å)": "B 1.55 0.89 0.81; B 1.55 0.89 -0.81; B -1.76 0.90 0.00; B -0.09 -1.98 0.00; Ti -0.16 1.81 1.77; Ti -0.16 1.81 -1.77; Ti 1.49 -1.05 1.77; Ti 1.49 -1.05 -1.77; Ti -1.67 -0.97 1.68; Ti -1.67 -0.97 -1.68; B 1.45 2.52 0.00; B 2.92 -0.01 0.00; B -1.63 2.61 0.00; B 1.45 -2.73 0.00; B -3.17 -0.06 0.00; B -1.63 -2.72 0.00; B -0.09 -0.06 3.27; B -0.09 -0.06 -3.27; B -0.09 3.43 0.00; B 2.93 -1.80 0.00", "strain energy of the fixed cell, eV": 0.36}}}, "compared": {"Ti-rich": {"lowest of these sites": {"r²SCAN": "Ti site", "PBEsol": "Ti site", "RPBE": "Ti site", "optB86b-vdW": "Ti site"}, "each route's highest saddle over the guest on its lowest site, eV": {"as an interstitial": {"r²SCAN": 8.19, "PBEsol": 8.39, "RPBE": 8.03, "optB86b-vdW": 8.09}, "by Ti vacancies": {"r²SCAN": 10.15, "PBEsol": 10.85, "RPBE": 9.68, "optB86b-vdW": 10.2}}, "lowest of these routes": {"r²SCAN": "as an interstitial", "PBEsol": "as an interstitial", "RPBE": "as an interstitial", "optB86b-vdW": "as an interstitial"}}, "B-rich": {"lowest of these sites": {"r²SCAN": "Ti site", "PBEsol": "Ti site", "RPBE": "Ti site", "optB86b-vdW": "Ti site"}, "each route's highest saddle over the guest on its lowest site, eV": {"as an interstitial": {"r²SCAN": 11.56, "PBEsol": 11.78, "RPBE": 11.14, "optB86b-vdW": 11.38}, "by Ti vacancies": {"r²SCAN": 6.79, "PBEsol": 7.47, "RPBE": 6.57, "optB86b-vdW": 6.91}}, "lowest of these routes": {"r²SCAN": "by Ti vacancies", "PBEsol": "by Ti vacancies", "RPBE": "by Ti vacancies", "optB86b-vdW": "by Ti vacancies"}}}, "notes_on_the_results": {"doubts": ["The route as an interstitial has doubts, which its own record lists.", "The route by Ti vacancies has doubts, which its own record lists."]}, "run_times": ["r²SCAN relaxation of the perfect supercell, in our DFT code (192 atoms): 76 s on 16 vCPUs (AMD EPYC).", "r²SCAN single points at the full cutoff, on the fine mesh with a search for lower electronic states, and on the coarse mesh, in our DFT code, 9 runs (192 to 193 atoms): 39 to 48 s each on one H100.", "single points in PBEsol, RPBE, optB86b-vdW, in our DFT code, 4 runs (192 to 193 atoms): 11 to 43 s each on one H100.", "relaxations of a reference crystal or molecule in each functional, in our DFT code, 8 runs (2 to 36 atoms): 12 to 83 s each on 8 vCPUs (AMD EPYC).", "a search for single sites' forms with the learned potential PET-OMat-S 1.0, which only proposes structures, 2 runs (192 atoms): 122 to 139 s each on 4 vCPUs (AMD EPYC).", "r²SCAN relaxations of one site, in our DFT code, 2 runs (192 atoms): 266 to 314 s each on 8 vCPUs (AMD EPYC 9755).", "a search for forms and paths with the learned potential PET-OMat-S 1.0, which only proposes structures (193 atoms): 1,669 s on 8 vCPUs (Intel Xeon).", "a stretch of the search for the lowest path, which is many r²SCAN relaxations and elastic bands, in our DFT code (193 atoms): 458 s on one H100."]}